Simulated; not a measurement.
{"formula": "AcNp2O8", "space_group": "Cm", "property": "magnetic ground state among collinear orders", "method": {"name": "r²SCAN+U (U = 1 eV on Np)", "program": "dft", "known_error": "Our tests don't give its error for the magnetic order of a compound of Np or Pu, and it can choose the wrong order, or give one to a crystal that really has none."}, "notes": ["The moments are spins alone, and a site's is that within a sphere whose radius is about 0.4 of its atom's shortest bond.", "A label such as Np2 counts that element's sites, in the structure's order.", "The values with spin–orbit coupling rest on a further run, with no atom moved and the spins started along c. All the others leave it out. A small change in an actinide's spin doesn't show that the coupling matters little.", "The moments on neptunium are the spins alone, without the orbital moment, which opposes the spin and is usually as large or larger. The real moments on neptunium, and their order, may be quite different, or they may vanish.", "With spin–orbit coupling a gap in r²SCAN+U is usually too narrow, so it needn't be nearer the real one than the gap without.", "With a U, an order of the f orbitals can distort a crystal far more than it really does."], "caution": "Some of these results are doubtful; see the notes after them.", "values": {"magnetic_order": "ferromagnetic", "kind_of_order_is_decided_in_this_method": false, "net_moment_μB_per_formula_unit": 1.0, "magnetisation_T": 0.066, "site_moments_μB": {"Np2": 0.9, "O4": -0.05, "O2": -0.04, "O5": -0.05}, "with_spin_orbit": {"sizes_of_spin_moments_μB": {"Np": {"from": 0.0, "to": 0.82}}, "net_spin_moment_μB_per_formula_unit": 0.92}, "without_it_on_the_same_k_points": {"sizes_of_spin_moments_μB": {"Np": {"from": 0.0, "to": 0.9}}, "net_spin_moment_μB_per_formula_unit": 1.0}, "list_of_orders": [{"order": "spins opposed in all of the Np2–Np2 pairs at 4.49 Å and all at 6.43 Å", "energy_meV_per_magnetic_atom": -0.1}, {"order": "spins opposed in all of the Np2–Np2 pairs at 4.49 Å and half at 6.43 Å", "energy_meV_per_magnetic_atom": -0.1}, {"order": "spins opposed in all of the Np2–Np2 pairs at 4.49 Å and none at 6.43 Å", "energy_meV_per_magnetic_atom": -0.1}, {"order": "spins opposed in none of the Np2–Np2 pairs at 4.49 Å and half at 6.43 Å", "energy_meV_per_magnetic_atom": 0.0}, {"order": "parallel spins", "energy_meV_per_magnetic_atom": 0}]}, "structure": {"cell": {"a": 10.252, "b": 7.762, "c": 4.487, "beta": 99.15}, "sites": [["Ac", "2a", 0, 0, 0], ["Np", "2a", 0.3618, 0, 0.697], ["Np", "2a", 0.6328, 0, 0.2686], ["O", "2a", 0.1709, 0, 0.6647], ["O", "2a", 0.4166, 0, 0.2076], ["O", "2a", 0.5647, 0, 0.7528], ["O", "2a", 0.8296, 0, 0.2981], ["O", "4b", 0.125, 0.2607, 0.2436], ["O", "4b", 0.3667, 0.2353, 0.7199]], "relaxed_in": "r²SCAN+U (U = 1 eV on Np)", "starting_structure": "a calculated one from the Alexandria database"}, "ground_state": {"method": "r²SCAN+U", "program": "dft", "energy_above_hull_meV_per_atom": 89}, "notes_on_the_results": {"notes": ["By their coarse meshes of k-points, the list's energies can be several meV off.", "The lowest orders that were compared lie within 1 meV per magnetic atom of each other, so in this method the crystal would order only below about 10 K, if at all, unless other pairs of spins couple more strongly.", "The crystal's relaxation began in space group C2/m with 11 atoms in the primitive cell, and didn't keep that symmetry.", "The magnetic order is undecided, since the lowest states are too close to rank with confidence. One of them has opposed spins and no net moment, and the values are for another. The pairs that O bridges at over 140° are Np–O–Np at 4.49 Å (146°).", "No state is clearly lower than this one, of those found from 12 collinear starts. The list's distances and energies, per magnetic atom, are from rougher runs with fewer k-points, on the structure relaxed from parallel spins. With the full k-points, and relaxed only where that promised a gain, the best other state lies 0.1 meV per magnetic atom lower. That is so slight that parallel spins are shown by convention. The list leaves out further states, from 0.0 up. The atoms that count as magnetic here are half of the Np.", "The electrons with a U may settle in several states, and this is the lowest that a search found in this cell. The orbitals with a U have less symmetry than the starting structure, and the atoms were free to follow. A run that starts from free atoms' orbitals, with high parallel spins, ends instead in a metal. That lies 12 meV per atom above the lowest state that a search of the orbitals finds, with both on a starting guess that a learned potential had relaxed and DFT hadn't."]}}